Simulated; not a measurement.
{"material": "amorphous Zr₈₀Mg₁₂Sr₈ oxynitride with 6% N", "nominal_atomic_percent": {"Mg": 4.37, "N": 3.82, "O": 59.79, "Sr": 2.91, "Zr": 29.12}, "how_its_cells_were_made": "The learned potential PET-MAD-S 1.6 cooled 6 melts of about 102 atoms (starting temperature 3700 to 4400 K) at 87 to 730 K/ps, with its pressure corrected to DFT's, to 45% of their starting temperature, and then to 300 K in a few ps. VASP, in r²SCAN+rVV10 without spin, then relaxed each glass's atoms and volume at 0 K. Springs kept the hot anions from pairing. So fast a quench leaves more disorder than a real glass has, and the composition may really crystallise or unmix.", "cell": "Number 3 of 6. One cell's values scatter about the glass's.", "atoms_in_the_cell": {"Mg": 4, "N": 4, "O": 61, "Sr": 3, "Zr": 30}, "structure": {"method": "A learned potential's quench, last relaxed in r²SCAN+rVV10 by our DFT code.", "cubic_cell_side_angstrom": 10.784, "positions_angstrom": {"Mg": [[0.06, 5.03, 0.9], [8.16, 7.46, 3.87], [4.92, 4.15, 1.41], [6.29, 8.0, 1.93]], "N": [[9.95, 8.6, 3.66], [10.29, 2.65, 7.17], [8.16, 10.69, 7.25], [5.12, 1.79, 8.29]], "O": [[2.48, 0.39, 0.64], [1.58, 8.67, 1.39], [5.28, 3.1, 5.27], [8.24, 7.36, 1.29], [2.84, 6.9, 5.49], [7.31, 9.61, 2.41], [7.89, 4.78, 2.61], [7.16, 7.67, 9.12], [0.46, 3.11, 4.56], [0.7, 8.31, 5.9], [3.61, 5.28, 0.54], [0.12, 0.41, 9.94], [4.92, 8.74, 5.12], [1.37, 6.13, 10.59], [6.58, 1.93, 10.63], [6.52, 4.52, 0.31], [8.09, 1.29, 2.03], [9.1, 2.63, 10.55], [3.42, 8.57, 10.4], [4.26, 8.44, 2.35], [7.86, 8.57, 5.5], [1.85, 5.38, 8.08], [10.76, 10.46, 7.52], [4.13, 2.98, 10.68], [10.1, 5.31, 7.62], [4.42, 4.56, 8.51], [9.95, 0.41, 4.99], [4.99, 0.33, 2.23], [10.64, 6.17, 2.53], [7.46, 4.9, 8.78], [0.19, 1.06, 2.58], [4.61, 0.59, 5.69], [2.66, 2.52, 8.55], [0.52, 3.17, 9.55], [4.3, 7.45, 7.97], [6.05, 2.98, 2.65], [9.89, 3.5, 1.95], [1.52, 3.51, 1.0], [5.4, 5.81, 5.74], [2.53, 6.68, 2.98], [3.04, 1.64, 3.54], [2.8, 4.02, 6.04], [9.52, 5.55, 10.24], [0.35, 5.57, 5.0], [5.57, 7.22, 0.3], [8.26, 3.19, 4.81], [1.56, 8.24, 8.55], [7.69, 2.5, 8.0], [2.0, 1.26, 6.32], [6.36, 6.88, 3.49], [7.08, 0.63, 4.66], [7.86, 10.33, 10.12], [5.29, 10.45, 10.26], [9.56, 8.09, 7.79], [10.47, 8.37, 10.22], [9.77, 9.98, 1.31], [2.56, 10.76, 8.78], [2.01, 9.95, 3.99], [5.66, 9.81, 7.8], [8.34, 5.75, 4.85], [4.64, 5.08, 3.19]], "Sr": [[7.69, 6.55, 7.0], [2.86, 9.34, 6.63], [2.4, 4.18, 3.34]], "Zr": [[7.84, 3.18, 1.36], [3.09, 10.21, 2.35], [6.8, 0.6, 8.68], [10.14, 8.06, 1.52], [3.77, 5.81, 6.98], [3.15, 7.12, 1.01], [9.31, 3.75, 8.82], [8.67, 1.75, 6.18], [0.95, 7.35, 4.19], [5.97, 3.52, 9.25], [0.92, 1.4, 8.21], [6.44, 4.7, 4.16], [3.89, 2.27, 6.68], [0.13, 2.04, 0.75], [0.78, 4.26, 6.49], [1.6, 9.49, 10.17], [9.79, 9.29, 5.99], [0.3, 6.77, 8.84], [6.7, 0.16, 1.03], [6.34, 9.9, 5.87], [3.84, 1.14, 9.89], [5.25, 8.44, 9.37], [9.15, 10.59, 3.05], [7.5, 6.29, 10.5], [5.33, 1.53, 3.95], [1.24, 1.16, 4.38], [4.4, 7.08, 4.1], [2.5, 4.24, 9.91], [9.45, 9.76, 8.99], [9.61, 4.5, 3.84]]}}, "density": {"method": "The volume that VASP's r²SCAN+rVV10 gave after the learned potential's quench.", "known_error": "It was 4% from the measured density (root mean square) in 45 oxide glasses and dense films.", "g_per_cm3": 5.47}, "thermal_conductivity": {"method": "Calculated by the harmonic theory of Allen and Feldman, in r²SCAN+rVV10 without spin, by our plane-wave PAW DFT code. That relaxed the cell's atoms again at its volume, to 0.003 eV/Å, and found its force constants by perturbation theory, at 500 eV and Γ. They were interpolated to 4×4×4 wavevectors, with the long-ranged forces of the Born charges. A mode's diffusivity sums its couplings to the others by the heat flux, and we gave that sum's delta function a Gaussian's standard deviation of 1.1 meV, which is four spacings of the lower half of the modes. The modes have Bose–Einstein statistics, and the structure is frozen at every temperature. Anharmonicity, the long free paths of sound waves, any electrons' heat and a film's interfaces are left out.", "known_error": "It usually reads low, and it failed its check on films. For about 55 bulk oxide glasses at room temperature, it gave a median 0.8 of the measured value, and 0.65 to 1.1 for eight in ten. About a quarter of those were measured as diffusivities, which we multiplied by our own heat capacities. For 19 oxide and nitride films the median was 0.8 too, but that range was 0.5 to 1.6, and it predicted the changes between one laboratory's films no better than assuming none. In–Zn and In–Ga–Zn oxides read 0.45 to 0.75, and no oxide of Hf or Zr could be checked. Other temperatures are nearly unchecked, and the cold values can be much lower still, as Si₃N₄'s was at 100 K.", "at_300_k_w_per_m_k": 1.06, "along_x_y_and_z_at_300_k_w_per_m_k": [1.08, 1.04, 1.05], "by_temperature_w_per_m_k": {"100 K": 0.5, "150 K": 0.721, "200 K": 0.877, "250 K": 0.984, "300 K": 1.06, "400 K": 1.15, "500 K": 1.2, "600 K": 1.22}}, "dielectric_response": {"method": "Perturbation theory in r²SCAN+rVV10 by our DFT code, on a shifted 2×2×2 mesh, with the ions' part from the harmonic modes at Γ. One soft mode can dominate that part in a cell.", "known_error": "These weren't themselves checked against measurements. In 356 oxide cells both constants were a median 2% above those of a method in VASP, whose static constant erred by about 25% against measured oxides. That one was 1.6 to 1.8 times too high for five of nine films with much La or Zr, and only 0.4 to 0.6 of the four highest measured constants, those of Nb₂O₅, SrTa₂O₆, LaLuO₃ and a bismuth borate.", "electronic_dielectric_constant": 4.8, "static_dielectric_constant": 24.3, "mean_born_charges_e": {"Mg": 2.15, "N": -3.21, "O": -2.56, "Sr": 2.7, "Zr": 5.09}}, "notes_on_the_results": {"remarks": ["1 of the 6 melts showed Bragg peaks at first, and ended amorphous only when cooled again, faster."]}, "run_times": ["r²SCAN+rVV10 relaxation, perturbation theory with a field and Allen–Feldman sums in our DFT code (102 atoms): 574 s on 16 vCPUs (AMD EPYC)."]}